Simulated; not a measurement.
{"formula": "CrMnIr6", "space_group": "P4/mmm", "property": "electric field gradients and quadrupole couplings", "method": {"name": "r²SCAN", "program": "dft", "known_error": "These runs use the DFT code's usual PAW data, as the ground state did."}, "notes": ["The gradients are for atoms at rest. Vzz is the tensor's principal value of largest size. A coupling is the size of eQVzz/h, for the isotope's tabulated quadrupole moment Q (Stone, IAEA, INDC(NDS)-0833, 2021). A site's number counts its element's sites in the structure's order.", "Spin–orbit coupling is left out, which can move the gradients at and beside Ir. In our tests it moved some heavy elements' by next to nothing, and Bi's in Bi₂Se₃ by over half.", "The gradients are those of the magnetic state, whose order, uneven filling of the orbitals or slight distortion can give a site a gradient or an asymmetry that the structure's symmetry forbids. Where it makes a site's atoms differ, the largest is given. An NQR line leaves out the hyperfine field of that order, which would split it.", "The remaining notes are on the crystal's structure and ground state.", "r²SCAN puts the magnetic metals Cr, Fe and Co too low in energy beside many of their compounds, so one that has been made can seem unstable, most of all where that element is among its competing phases.", "r²SCAN can give a metal moments that are too large, or that the real one lacks, and can choose the wrong order."], "caution": "Some of these results are doubtful; see the notes after them.", "values": {"sites": {"Cr": {"Vzz_1e21_V_per_m2": 0.02}, "Mn": {"Vzz_1e21_V_per_m2": -0.24, "asymmetry": 0.0, "isotope": "55Mn", "quadrupole_coupling_size_MHz": 1.88, "highest_NQR_line_MHz": 0.565}, "Ir1": {"Vzz_1e21_V_per_m2": -4.85, "asymmetry": 0.27, "Vzz_axis": "along c", "isotope": "191Ir", "quadrupole_coupling_size_MHz": 95.7, "highest_NQR_line_MHz": 48.4}, "Ir2": {"Vzz_1e21_V_per_m2": -4.87, "asymmetry": 0.01, "Vzz_axis": "at right angles to c", "isotope": "191Ir", "quadrupole_coupling_size_MHz": 96.0, "highest_NQR_line_MHz": 48.0}}}, "structure": {"cell": {"a": 5.388, "c": 3.808}, "sites": [["Cr", "1a", 0, 0, 0], ["Mn", "1c", 0.5, 0.5, 0], ["Ir", "2f", 0, 0.5, 0], ["Ir", "4k", 0.2477, 0.2477, 0.5]], "relaxed_in": "r²SCAN", "starting_structure": "a calculated one from the Alexandria database"}, "ground_state": {"method": "r²SCAN", "program": "dft", "energy_above_hull_meV_per_atom": 5, "magnetic_order": "ferromagnetic"}, "notes_on_the_results": {"notes": ["By Löwdin's projections in the DFT code, Ir1's d orbitals hold 7.89 electrons, and dxy + dx²−y² − (dxz + dyz)/2 − dz² is +0.06, with z along the axis of Vzz; Ir2's d orbitals hold 7.89 electrons, and dxy + dx²−y² − (dxz + dyz)/2 − dz² is +0.07, with z along the axis of Vzz. These counts move charge from anions to cations, so they compare only between sites with like neighbours, and to about 0.03 electron. A positive imbalance makes Vzz more positive, but uneven p orbitals, which aren't counted, often outweigh it.", "The gradient at Ir1 and Ir2 is less sure than the known error says.", "At Cr and Mn, a coarser mesh of k-points may change the gradient by up to a quarter, or by 0.04 × 10²¹ V/m² where it is small.", "At Cr the asymmetry comes out as 0.00, and 53Cr's coupling and highest NQR line as 0.069 and 0.034 MHz. Only Vzz is given as a value, and it shows only that the gradient is near zero, since in a metal so small a one may be mostly the k-mesh's noise."]}, "run_times": {"this_property": ["r²SCAN single point with electric field gradients (8 atoms, 3,564 k-points, spin-polarised): 55 s on 16 vCPUs (Intel Xeon).", "r²SCAN single point with electric field gradients on a coarser k-mesh as a check (8 atoms, 1,584 k-points, spin-polarised): 3.4 min on 4 vCPUs (Intel Xeon).", "r²SCAN single point (8 atoms, 784 k-points, spin-polarised): 61 s on 4 vCPUs (AMD EPYC).", "Together these used 32 vCPU-minutes."]}}